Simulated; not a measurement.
{"formula": "Na2HoMoO4(PO4)", "space_group": "Ibca", "property": "effective masses", "method": {"name": "r²SCAN without spin–orbit coupling or phonons, as the bare bands' conductivity masses, averaged over each edge's carriers at 300 K", "program": "Our DFT code and BoltzTraP2 26.3.1"}, "notes": ["A carrier's mass is the harmonic mean over directions.", "The distance to the next band is the least at one k-point, among the states within 0.1 eV of the edge.", "Real 4f levels, which are left out, can lie within the gap, and then take the place of a band edge.", "Coordinates of k are in the reciprocal axes of the conventional cell.", "The remaining notes are on the crystal's structure and ground state.", "Ho is calculated as trivalent, with its 4f electrons held in the core, so their moment and levels are left out. Its PAW file is pslibrary's, regenerated with an added f projector that was set by agreement with VASP.", "The gap in r²SCAN is usually too narrow, but the 4f levels that are left out, above all Pr's and Tb's, can really lie inside a wide gap, and make the real one narrower still."], "caution": "Some of these results are doubtful; see the notes after them.", "structure": {"cell": {"a": 6.847, "b": 12.029, "c": 17.937}, "sites": [["Na", "16f", 0.0086, 0.0544, 0.1538], ["Ho", "8d", 0.25, 0.3207, 0], ["Mo", "8e", 0, 0.25, 0.3222], ["P", "8d", 0.25, 0.0679, 0], ["O", "16f", 0.0375, 0.1297, 0.7687], ["O", "16f", 0.0743, 0.1477, 0.0073], ["O", "16f", 0.2108, 0.228, 0.3788], ["O", "16f", 0.2391, 0.0082, 0.5685]], "relaxed_in": "r²SCAN", "starting_structure": "a calculated one from the Materials Project"}, "values": {"electron_mass_mₑ": 4.6, "electron_masses_by_direction_mₑ": {"along a": 2.6, "along c": 4.1, "along b": 41}, "electron_density_of_states_mass_mₑ": 5.2, "effective_density_of_conduction_states_at_300_K_per_cm3": 3e+20, "conduction_bottom_at": "zone-boundary point k = (0, 0, 1)", "distance_to_the_next_conduction_band_eV": 0.0, "hole_mass_mₑ": 13, "hole_masses_by_direction_mₑ": {"along b": 9.7, "along a": 13, "along c": 21}, "hole_density_of_states_mass_mₑ": 13, "effective_density_of_valence_states_at_300_K_per_cm3": 1.1e+21, "valence_top_at": "zone-boundary point k = (0, 0, 1)", "distance_to_the_next_valence_band_eV": 0.0}, "ground_state": {"method": "r²SCAN", "program": "our DFT code", "energy_above_hull_meV_per_atom": 21, "magnetic_order_without_4f_moments": "none"}, "notes_on_the_results": {"notes": ["A check of the slopes at some points suggests that the interpolation makes the holes about 10% too heavy."], "on_the_method": {"known_error": "We have no test on bands as narrow as its electrons' and holes', whose masses depend strongly on the functional, and whose real carriers often hop as small polarons."}}, "run_times": {"this_property": ["Our DFT code, r²SCAN single point with band energies, 6 runs (52 atoms, 16 k-points): from 15 s (bands at 7 k-points) to 3.3 min (bands at 320 k-points) on 16 vCPUs (AMD EPYC), summing to 8.9 min.", "BoltzTraP2, band interpolation and Boltzmann transport (52 atoms, 27 bands, 240 irreducible k-points): 18 s on 4 vCPUs (AMD EPYC).", "Together these used 2.4 vCPU-hours."]}}